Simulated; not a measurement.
{"formula": "Y2NiCu", "space_group": "Amm2", "property": "electron–phonon coupling and superconductivity", "method": {"name": "Harmonic phonons and their coupling to the electrons by linear response in r²SCAN, without spin–orbit coupling, and then the isotropic Eliashberg equations, with an assumed μ* of 0.13, the conventional value (arXiv:cond-mat/9604124), which we take at the phonons' root mean square energy", "program": "dft", "known_error": "In our tests on 39 superconductors it gave 0.3 to 5.5 times the measured transition temperature, and typically 1.3 times, on 20 its λ was typically 1.5 times the value inferred from experiment, and a few metals that hardly superconduct, or don't, got transitions of up to 12 K."}, "notes": ["The mesh of phonons stands for a supercell 11 Å wide. The electrons' smearing of 0.4 eV, with which the phonons were calculated, can hide a weak charge-density wave. For the sums over the Fermi surface, the phonons and their coupling were interpolated onto a much denser mesh.", "A transition temperature of zero means that none was found down to 0.1 K."], "caution": "Some of these results are doubtful; see the notes after them.", "values": {"electron_phonon_coupling_lambda": 0.32, "lambda_by_the_element_that_moves": {"Y": 0.17, "Ni": 0.08, "Cu": 0.07}, "three_lowest_branches_share_of_lambda_percent": 41, "most_strongly_coupled_share_of_the_zone_that_gives_half_of_lambda_percent": 42, "superconducting_temperature_K": 0.0, "superconducting_temperature_at_other_mu_star_K": {"0.10": 0.11, "0.16": 0}, "superconducting_temperature_anisotropic_K": 0.0, "sommerfeld_coefficient_with_phonon_enhancement_mJ_per_K2_per_mol_of_formula_units": 7.3, "states_of_both_spins_at_fermi_level_per_eV_per_atom": 0.59, "plasma_energy_eV": 4.0, "root_mean_square_fermi_speed_1e6_m_per_s": 0.46, "coupling_weighted_logarithmic_mean_phonon_energy_meV": 13, "coupling_weighted_root_mean_square_phonon_energy_meV": 15, "lambda_times_mean_square_phonon_energy_meV2": 70, "phonon_energy_below_which_half_of_lambda_lies_meV": 14, "highest_phonon_energy_meV": 23}, "structure": {"cell": {"a": 4.345, "b": 3.752, "c": 10.182}, "sites": [["Y", "2a", 0, 0, 0], ["Y", "2b", 0.5, 0, 0.2774], ["Ni", "2a", 0, 0, 0.7085], ["Cu", "2b", 0.5, 0, 0.569]], "relaxed_in": "r²SCAN", "starting_structure": "a guess, made by putting other elements into another crystal's structure, and relaxing or resizing it with learned potentials"}, "ground_state": {"method": "r²SCAN", "program": "dft", "energy_above_hull_meV_per_atom": 5, "magnetic_order": "none"}, "notes_on_the_results": {"notes": ["With an eighth of the points on the mesh for the Fermi surface, λ comes out within 1%. The full mesh's density of states is within 3% of the converged one. The phonons' own mesh wasn't refined. The phonons were calculated directly at none of the wavevectors that would double the primitive cell, so an instability there could be missed.", "The remaining notes are on the crystal's structure and ground state.", "Learned potentials relaxed some other structures of this formula and put them higher, and DFT didn't calculate them, so one may still be lower."]}, "run_times": {"this_property": ["r²SCAN single point (4 atoms, 120 k-points): 6 s on 4 vCPUs (Intel Xeon).", "r²SCAN relaxation (4 atoms, 480 k-points, 5 steps): 39 s on 4 vCPUs (Intel Xeon).", "r²SCAN relaxation (4 atoms, 2,808 k-points, 5 steps): 33 s on 16 vCPUs (Intel Xeon).", "r²SCAN DFPT electron–phonon coupling with its ground state, Boltzmann resistivity and Eliashberg equations (4 atoms, 9×9×9 k-mesh, 3×3×3 q-mesh, 22×22×22 fine k- and q-mesh): 15 min on 60 vCPUs (Intel Xeon).", "Together these used 15 vCPU-hours."]}}